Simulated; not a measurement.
{"material": "amorphous SiO₂/largely crystalline HfO₂ with an oxide layer of 75% Sc and 25% Y", "family": "dipole layers between amorphous silica and largely crystalline hafnia", "design": {"dopant": "Y", "codopant": "Sc", "share": 75}, "added_cations_1e14_per_cm2": {"Sc": 5.44, "Y": 1.81}, "method": "Learned potentials made this structure. NEP89 quenched the two films, and PET-MAD relaxed them, and then, with every mass set to 25 u, melted the middle of the stack at 5000 K, held it at 3200 K for 4.5 ps, cooled it to 1400 K in 9 ps and then to 100 K, and relaxed it. r²SCAN at 500 eV (PAW, Γ point, dipole correction) then relaxed it for up to 12 steps, towards 0.12 eV/Å. Atoms tagged 0 stayed where the potentials put them, and those tagged 2 moved as one body. The undoped stacks' and crystalline oxides' values were calculated beforehand in the DFT code, with the same PAW files. A threshold shift is the vacuum step of a blank, which is the same stack with a layer of HfO₂, less this stack's.", "check_against_measurements": "This method missed its check: for six elements, differences between mean shifts were 0.32 V off, where 0.25 was allowed and predicting no change gives 0.44. That supports a large change's direction, and not its size. The other quantities are unchecked. Measured with Sc alone, in other stacks: −0.05 V for a whole film of its oxide, with fixed charge taken out (Adachi et al., ECS Transactions 11(4), 157, 2007). Measured with Y alone, in other stacks: −0.14 V for 0.1 nm of its oxide, and −0.22 V for 0.7 nm (Zheng et al., IEEE Transactions on Electron Devices, 2022).", "limits": "There is no silicon channel, gate metal or fixed charge, and the layer was put at the interface by hand. The potentials have no explicit long-range electrostatics. PET-MAD's energies favour large dipoles more than r²SCAN's do, so it probably exaggerates differences between layers. The slab's free faces can set its gap. The melt's height is fixed by an assumed volume for each oxide, which the added thickness mostly repeats.", "note": "This is one small glass. Its step scatters from glass to glass by 0.6 to 1.2 V, depending on the layer, so only the mean of many is a prediction. A state's shares are as the DFT code divides it among the atoms, and another division would give other shares.", "zero_of_the_shifts": "The blank only adds HfO₂ to HfO₂, which should shift nothing, yet its vacuum step lies 0.26 ± 0.05 V from that of the stack with no layer, for an unknown cause. So the zero of these shifts is unsure by about that much, and those from the blank were mostly more negative than the measured ones. This layer's mean shift is negative from the blank and positive from the stack with no layer, so the calculation doesn't show which way it moves a threshold.", "threshold_shift_of_all_cells_V": {"mean": -0.136, "standard_error": 0.066, "cells": 128, "mean_from_the_stack_with_no_layer": 0.129}, "r2SCAN": {"vacuum_step_hafnia_less_silica_eV": -2.444, "slab_gap_eV": 3.33, "highest_filled_state_shares": {"O": 0.95, "Si": 0.03, "Hf": 0.0, "Sc": 0.0, "Y": 0.02}, "lowest_empty_state_shares": {"O": 0.29, "Si": 0.01, "Hf": 0.08, "Sc": 0.61, "Y": 0.0}, "threshold_shift_V": 1.445, "largest_force_left_eV_per_angstrom": 0.094, "dopants": {"Sc": {"effective_coordination_number": 4.62, "oxygen_bond_angstrom": 2.07, "share_of_its_oxygens_on_Si": 0.76, "share_of_its_oxygens_on_Hf": 0.4}, "Y": {"effective_coordination_number": 4.81, "oxygen_bond_angstrom": 2.212, "share_of_its_oxygens_on_Si": 0.4, "share_of_its_oxygens_on_Hf": 0.6}}, "Si_O_Si_bridges": 38, "oxygens_on_one_Si": 20, "O_O_bonds": 0}, "structure_from_the_learned_potentials": {"cell_angstrom": [10.5, 10.5, 29.0], "elements": "O O Si Si Si Si O Si O O O Si O O O O O O O O Si Si Si Si O O O O O O O Si O O O O O O Si O Si O O O Si Si Si Si O O Si Si Si O O O Si O O O O O O Si Si Si O O O O O O Hf O O O Hf O Hf O O Hf Hf O Hf O O O O Hf O Hf Hf O O O O O O O O O O O O O O O O Hf O O Hf Hf O Hf O O O O Hf Hf Hf O Hf Hf Hf Hf O O O O O O Hf O O O O Hf Hf O O Hf Sc O O O Y Sc Sc O O Sc Y O O Sc O Sc O O O O", "tags": "01000011111001110101001001000010001001101101101111101111101100010011000011211122222122212221112211222121211111121222211212121221121122211211212111111111111111111111", "positions_angstrom": [[1.488, 1.186, 7.046], [3.532, 1.45, 9.905], [5.208, 3.607, 6.39], [2.001, 6.512, 8.611], [0.108, 1.765, 7.741], [2.524, 10.424, 6.82], [9.064, 4.756, 12.549], [9.664, 10.415, 15.093], [3.081, 10.367, 12.26], [5.301, 9.225, 13.115], [7.639, 4.213, 14.737], [10.142, 4.735, 8.04], [2.964, 9.984, 8.339], [0.28, 1.696, 9.31], [4.769, 9.624, 10.374], [0.764, 0.356, 15.198], [0.076, 7.246, 5.247], [6.479, 1.697, 14.271], [6.92, 10.474, 6.259], [7.802, 8.111, 10.874], [5.449, 0.636, 6.593], [6.545, 5.991, 6.532], [4.831, 8.85, 14.645], [3.738, 6.014, 6.255], [5.057, 3.62, 8.007], [6.686, 3.996, 10.19], [7.717, 6.801, 5.776], [5.443, 2.107, 5.913], [2.614, 6.814, 5.422], [1.752, 9.341, 5.888], [1.932, 7.22, 10.081], [5.653, 4.68, 9.07], [9.348, 0.839, 7.231], [1.266, 7.563, 7.615], [10.064, 8.356, 9.53], [9.539, 5.99, 7.22], [3.376, 6.123, 7.84], [4.621, 5.108, 10.304], [10.078, 4.788, 11.119], [9.103, 8.836, 6.362], [4.633, 10.112, 11.914], [5.356, 3.589, 12.628], [10.342, 3.314, 7.26], [9.325, 9.96, 13.566], [9.183, 4.664, 14.269], [9.23, 7.217, 6.176], [5.758, 4.578, 11.401], [10.158, 10.192, 12.161], [9.119, 10.338, 10.911], [9.421, 4.58, 9.594], [5.34, 2.074, 13.252], [4.172, 0.146, 9.218], [3.932, 3.157, 15.556], [10.239, 3.593, 14.838], [10.188, 6.454, 11.317], [4.11, 4.64, 14.924], [0.507, 7.734, 10.686], [7.96, 9.428, 8.456], [3.909, 2.08, 14.21], [0.696, 0.887, 12.443], [6.523, 4.466, 5.964], [3.907, 4.44, 5.827], [3.986, 0.092, 6.073], [8.641, 9.097, 9.906], [1.427, 7.761, 5.998], [8.323, 10.082, 7.029], [7.212, 7.223, 14.144], [4.477, 7.242, 14.576], [5.176, 6.732, 6.065], [1.083, 5.178, 8.651], [6.45, 5.825, 8.182], [5.37, 0.556, 8.212], [7.443, 1.645, 19.572], [0.294, 3.146, 17.894], [7.509, 4.227, 21.931], [2.108, 5.678, 16.518], [4.056, 1.523, 19.634], [0.402, 0.504, 17.967], [7.51, 8.008, 23.31], [0.514, 6.762, 21.729], [4.01, 4.233, 21.941], [5.76, 5.344, 22.214], [4.008, 8.011, 23.316], [9.196, 5.637, 20.185], [5.76, 0.1, 22.223], [0.51, 4.232, 21.94], [9.259, 1.462, 23.703], [5.279, 2.99, 16.511], [2.259, 1.467, 23.71], [4.009, 2.763, 23.334], [5.76, 1.464, 23.7], [9.233, 4.341, 18.634], [7.497, 7.028, 19.624], [9.236, 2.833, 19.934], [2.26, 9.159, 23.747], [2.26, 3.912, 23.753], [5.704, 8.131, 19.545], [2.231, 5.554, 19.977], [9.256, 3.908, 23.752], [0.512, 9.486, 21.93], [4.002, 1.514, 21.747], [5.816, 0.387, 20.136], [2.258, 6.717, 23.694], [4.198, 0.22, 18.078], [7.508, 1.51, 21.745], [2.353, 8.07, 19.77], [7.686, 3.097, 17.826], [5.822, 5.59, 19.973], [0.415, 8.367, 18.051], [5.985, 4.454, 18.073], [0.286, 5.609, 18.28], [3.998, 6.762, 21.73], [9.271, 9.544, 18.306], [0.511, 8.009, 23.315], [5.762, 9.155, 23.742], [2.26, 0.105, 22.228], [7.51, 9.482, 21.924], [7.709, 5.613, 18.148], [9.398, 6.135, 14.915], [4.008, 9.486, 21.93], [0.516, 7.082, 19.642], [0.509, 2.762, 23.335], [3.879, 6.364, 16.301], [9.261, 6.712, 23.682], [0.546, 1.697, 19.573], [9.26, 5.343, 22.214], [2.259, 5.349, 22.219], [3.992, 6.862, 19.586], [9.207, 8.168, 19.865], [5.763, 3.909, 23.753], [9.248, 0.341, 19.992], [2.215, 0.365, 20.051], [5.758, 6.715, 23.681], [0.511, 1.514, 21.748], [7.51, 2.76, 23.331], [3.952, 7.912, 17.668], [7.404, 0.289, 18.042], [9.258, 9.153, 23.74], [3.448, 9.635, 15.03], [5.814, 9.432, 17.921], [9.261, 0.099, 22.223], [5.879, 9.104, 15.897], [7.508, 6.756, 21.726], [1.991, 4.484, 18.112], [8.056, 6.891, 12.34], [6.369, 5.803, 12.242], [0.543, 8.809, 11.901], [7.644, 8.207, 17.844], [2.257, 9.538, 18.13], [5.96, 5.584, 14.322], [0.44, 2.258, 16.069], [2.522, 2.878, 16.325], [9.019, 1.3, 15.687], [7.339, 2.454, 15.798], [1.68, 2.013, 10.785], [4.029, 5.206, 18.155], [5.91, 5.81, 16.411], [8.133, 7.415, 15.853], [0.869, 3.934, 11.398], [2.397, 0.395, 13.959], [5.631, 2.83, 19.368], [5.349, 1.076, 12.02], [2.432, 2.773, 19.289], [9.215, 9.205, 16.07]]}, "structure_after_r2SCAN": {"cell_angstrom": [10.5, 10.5, 29.0], "elements": "O O Si Si Si Si O Si O O O Si O O O O O O O O Si Si Si Si O O O O O O O Si O O O O O O Si O Si O O O Si Si Si Si O O Si Si Si O O O Si O O O O O O Si Si Si O O O O O O Hf O O O Hf O Hf O O Hf Hf O Hf O O O O Hf O Hf Hf O O O O O O O O O O O O O O O O Hf O O Hf Hf O Hf O O O O Hf Hf Hf O Hf Hf Hf Hf O O O O O O Hf O O O O Hf Hf O O Hf Sc O O O Y Sc Sc O O Sc Y O O Sc O Sc O O O O", "tags": "01000011111001110101001001000010001001101101101111101111101100010011000011211122222122212221112211222121211111121222211212121221121122211211212111111111111111111111", "positions_angstrom": [[1.488, 1.186, 7.046], [3.542, 1.469, 9.864], [5.208, 3.607, 6.39], [2.001, 6.512, 8.611], [0.108, 1.765, 7.741], [2.524, 10.424, 6.82], [8.958, 4.609, 12.392], [9.499, 10.329, 14.895], [3.012, 10.477, 12.131], [5.207, 9.357, 13.055], [7.475, 4.209, 14.612], [10.142, 4.735, 8.04], [2.964, 9.984, 8.339], [0.287, 1.71, 9.311], [4.751, 9.602, 10.342], [0.604, 0.23, 15.052], [0.076, 7.246, 5.247], [6.314, 1.624, 14.165], [6.92, 10.474, 6.259], [7.846, 8.123, 10.93], [5.449, 0.636, 6.593], [6.545, 5.991, 6.532], [4.658, 8.905, 14.515], [3.738, 6.014, 6.255], [5.057, 3.62, 8.007], [6.69, 3.962, 10.161], [7.717, 6.801, 5.776], [5.443, 2.107, 5.913], [2.614, 6.814, 5.422], [1.752, 9.341, 5.888], [1.927, 7.199, 10.09], [5.653, 4.68, 9.07], [9.348, 0.839, 7.231], [1.266, 7.563, 7.615], [10.034, 8.259, 9.506], [9.539, 5.99, 7.22], [3.376, 6.123, 7.84], [4.646, 5.138, 10.303], [10.04, 4.757, 11.074], [9.103, 8.836, 6.362], [4.57, 10.193, 11.825], [5.341, 3.657, 12.607], [10.342, 3.314, 7.26], [9.188, 9.89, 13.37], [9.005, 4.622, 14.077], [9.23, 7.217, 6.176], [5.805, 4.6, 11.36], [10.11, 10.184, 12.034], [9.136, 10.357, 10.76], [9.394, 4.588, 9.557], [5.238, 2.104, 13.125], [4.172, 0.146, 9.218], [3.746, 3.197, 15.327], [10.044, 3.62, 14.781], [10.193, 6.415, 11.358], [3.899, 4.689, 14.717], [0.486, 7.684, 10.675], [7.96, 9.428, 8.456], [3.768, 2.115, 14.009], [0.607, 0.894, 12.39], [6.523, 4.466, 5.964], [3.907, 4.44, 5.827], [3.986, 0.092, 6.073], [8.639, 9.053, 9.874], [1.427, 7.761, 5.998], [8.323, 10.082, 7.029], [6.961, 7.315, 14.1], [4.291, 7.307, 14.338], [5.176, 6.732, 6.065], [1.083, 5.178, 8.651], [6.45, 5.825, 8.182], [5.37, 0.556, 8.212], [7.23, 1.712, 19.261], [0.106, 3.181, 17.639], [7.296, 4.22, 21.595], [1.863, 5.733, 16.223], [3.824, 1.578, 19.308], [0.183, 0.579, 17.651], [7.297, 8.001, 22.974], [0.302, 6.754, 21.393], [3.797, 4.226, 21.605], [5.547, 5.337, 21.879], [3.795, 8.004, 22.98], [8.947, 5.64, 19.865], [5.547, 0.092, 21.887], [0.297, 4.225, 21.605], [9.046, 1.455, 23.367], [5.092, 3.048, 16.273], [2.046, 1.46, 23.374], [3.796, 2.756, 22.998], [5.547, 1.457, 23.365], [9.042, 4.381, 18.324], [7.301, 7.051, 19.311], [9.031, 2.861, 19.633], [2.047, 9.152, 23.411], [2.047, 3.904, 23.418], [5.474, 8.136, 19.306], [2.018, 5.587, 19.663], [9.043, 3.9, 23.416], [0.3, 9.479, 21.595], [3.789, 1.507, 21.412], [5.612, 0.367, 19.77], [2.045, 6.71, 23.358], [3.958, 0.301, 17.758], [7.295, 1.502, 21.409], [2.154, 8.112, 19.446], [7.469, 3.173, 17.592], [5.67, 5.589, 19.616], [0.213, 8.429, 17.763], [5.792, 4.52, 17.76], [0.076, 5.66, 17.977], [3.785, 6.755, 21.394], [9.067, 9.578, 18.032], [0.299, 8.002, 22.979], [5.549, 9.148, 23.406], [2.047, 0.098, 21.892], [7.297, 9.475, 21.588], [7.599, 5.73, 17.726], [9.166, 6.195, 14.474], [3.795, 9.479, 21.595], [0.335, 7.129, 19.325], [0.296, 2.755, 22.999], [3.635, 6.413, 16.013], [9.048, 6.705, 23.346], [0.352, 1.732, 19.274], [9.047, 5.336, 21.878], [2.046, 5.342, 21.883], [3.769, 6.903, 19.26], [9.021, 8.181, 19.578], [5.55, 3.902, 23.417], [9.038, 0.361, 19.689], [1.998, 0.384, 19.72], [5.545, 6.708, 23.345], [0.298, 1.507, 21.412], [7.297, 2.753, 22.995], [3.733, 7.948, 17.395], [7.211, 0.416, 17.701], [9.045, 9.145, 23.404], [3.239, 9.632, 14.906], [5.607, 9.543, 17.763], [9.048, 0.092, 21.888], [5.658, 9.186, 15.77], [7.295, 6.749, 21.391], [1.778, 4.525, 17.786], [8.116, 6.951, 12.444], [6.444, 5.82, 12.171], [0.53, 8.819, 11.841], [7.398, 8.32, 17.657], [2.063, 9.572, 17.736], [5.775, 5.611, 14.125], [0.257, 2.175, 15.889], [2.338, 2.9, 16.09], [8.878, 1.242, 15.443], [7.206, 2.393, 15.634], [1.7, 2.028, 10.755], [3.809, 5.229, 17.844], [5.702, 5.905, 16.182], [7.869, 7.31, 15.77], [0.852, 3.932, 11.357], [2.24, 0.409, 13.816], [5.414, 2.854, 19.077], [5.289, 1.16, 11.861], [2.221, 2.816, 19.009], [8.987, 9.139, 15.856]]}, "run_times": ["melt and quench of 2 cells with the learned potential PET-MAD, 64 runs (164 atoms): 3,015 to 5,520 s each on 4 vCPUs (AMD EPYC, Intel Xeon).", "r²SCAN relaxation, 128 runs (164 atoms): 101 to 997 s each on 16 vCPUs (AMD EPYC, Intel Xeon).", "HSE06 single point, 4 runs (164 atoms): 421 to 898 s each on 16 vCPUs (AMD EPYC, Intel Xeon)."]}